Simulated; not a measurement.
{"formula": "Li3(NH3)12AsSe4", "space_group": "I-43m", "property": "band gap", "method": {"name": "HSE06, without phonons or spin–orbit coupling, but for the values that name the coupling", "program": "dft", "known_error": ""}, "structure": {"cell": {"a": 10.242}, "sites": [["Li", "6b", 0, 0.5, 0.5], ["As", "2a", 0, 0, 0], ["N", "24g", 0.1203, 0.1203, 0.3867], ["H", "24g", 0.0918, 0.0918, 0.2954], ["H", "48h", 0.1081, 0.2188, 0.3892], ["Se", "8c", 0.3692, 0.3692, 0.3692]], "relaxed_in": "r²SCAN+rVV10", "starting_structure": "a calculated one from the Materials Project"}, "values": {"band_gap_eV": 3.05, "gap_type": "direct", "valence_top_at": "P", "conduction_bottom_at": "P", "least_direct_gap_eV": 3.05, "band_gap_with_spin_orbit_eV": 3.0}, "ground_state": {"method": "r²SCAN+rVV10", "program": "dft", "energy_above_hull_meV_per_atom": 0, "band_gap_eV": 2.33, "magnetic_order": "none"}, "notes_on_the_results": {"notes": ["The gap with spin–orbit coupling is HSE06's, less the 0.05 eV that the coupling takes from the gap in r²SCAN on this structure."]}, "run_times": {"this_property": ["HSE06 single point with band energies (56 atoms, 3×3×3 k-mesh, bands at 3 k-points): 38 s on 16 vCPUs (AMD EPYC).", "r²SCAN single point (56 atoms, 3×3×3 k-mesh): 19 s on 4 vCPUs (AMD EPYC).", "r²SCAN single point (56 atoms, 5×5×5 k-mesh): 14 s on 16 vCPUs (AMD EPYC).", "r²SCAN single point with band energies, 3 runs (56 atoms, 3×3×3 k-mesh): from 11 s (bands at 11 k-points) to 12 s (bands at 12 k-points) on 16 vCPUs (AMD EPYC), summing to 35 s.", "r²SCAN+SOC single point with band energies (56 atoms, 3×3×3 k-mesh, with a search for the band edges over many further k-points): 57 s on 16 vCPUs (AMD EPYC).", "Together these used 40 vCPU-minutes.", "Of these, the runs added for a study of the band edges with spin–orbit coupling (methods run: r²SCAN, r²SCAN+SOC) used 30 vCPU-minutes.", "A calculation may also rest on runs that weren't added for it."]}}